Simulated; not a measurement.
{"material": "amorphous Al₂Zn₂O₅ on 4H-SiC", "family": "amorphous insulators on GaN and silicon carbide", "design": {"channel": "4H-SiC", "host": "Al", "guest": "Zn", "share": 0.5, "nitrogen": 0}, "what": "one cell of amorphous Al₂Zn₂O₅", "formula": "Al30Zn30O75", "method": "Quenched from the melt with the learned potential PET-MAD, which also gave the vibrations, and relaxed with its cell in r²SCAN (our DFT code). The gap with vibrations is from one snapshot, so its difference from the gap at rest is noisy. A gap is at Γ. It passes over one filled level for every 20 anions, and up to as many empty ones that are spread over fewer than ten atoms. The optical permittivity is from r²SCAN in VASP.", "check_against_measurements": {"summary": "Barriers for holes were compared with 18 photoemission values from three groups, mostly of simple oxides on GaN. A change of insulator within one group's values was 0.63 eV off, against 1.03 eV for predicting no change, but among the metal oxides alone it was hardly better than predicting no change. Barriers for electrons failed the same check (1.6 eV off, no better than no change), and oxynitrides, the interface's own dipole and the other properties are unchecked.", "properties": {"barrier for holes": {"bar": "missed, with an error in a change of 0.63 eV, where 0.5 was allowed and predicting no change gives 1.03", "least_change_taken_as_resolved": "0.65 eV"}}, "failed": {"barrier for electrons": "an error in a change of 1.63 eV, against a bar of 0.50 and 1.60 for predicting no change"}}, "known_limit": "Against 12 measured cases on GaN and SiC, ten of this method's conduction edges were within about 0.8 eV, as often high as low. MgO's was about 3 eV too low, and that of an oxide of Al and Ti 1.5 eV too high. So a change in the barrier for electrons between insulators was no better than predicting none.", "caveats": ["By our own rule, a cell is partly crystallised if its cations' strongest Bragg peak is over half a perfect crystal's. Glassy ones have 0.15 to 0.4 of it, and some lie between.", "The hybrid's gaps of these glasses can miss those of real films by about 2 eV either way. Silica's is 9.9 eV against a measured 8.9 (Afanas'ev and Stesmans, 2000), and MgO's barriers on GaN are 2.3 eV for holes and 0.1 for electrons, against a measured 1.2 and 2.8 (Supardan and colleagues, 2019)."], "quench_ps": 15.3, "partly_crystallised": false, "density_g_cm3": 3.697, "optical_permittivity_zz": 2.889, "gap_ev": {"r2scan": 2.706, "hse06": 3.927, "dielectric_dependent_pbe0": 5.625, "dielectric_dependent_pbe0_with_vibrations": 5.522}, "cations": {"Al": {"anions_around": 4.133, "median_bond_angstrom": 1.767}, "Zn": {"anions_around": 3.933, "median_bond_angstrom": 1.991}}, "largest_force_left_ev_angstrom": 0.037, "structure_from_learned_potential": {"lattice_angstrom": [[12.2, 0.0, 0.0], [0.0, 12.2, 0.0], [0.0, 0.0, 12.2]], "sites_fractional": [["Al", 0.0606, 0.5891, 0.164], ["Zn", 0.8456, 0.0994, 0.2154], ["Al", 0.6773, 0.331, 0.8044], ["O", 0.3612, 0.6381, 0.5374], ["Al", 0.0679, 0.3794, 0.3656], ["Zn", 0.9092, 0.2293, 0.4558], ["Al", 0.1596, 0.9926, 0.8248], ["Zn", 0.1687, 0.8067, 0.2848], ["O", 0.5713, 0.8981, 0.7194], ["O", 0.1366, 0.4242, 0.7072], ["Zn", 0.4038, 0.9141, 0.7795], ["Zn", 0.887, 0.5716, 0.9675], ["Zn", 0.1555, 0.3306, 0.5714], ["O", 0.3834, 0.4875, 0.3499], ["O", 0.9395, 0.5267, 0.114], ["Al", 0.073, 0.7311, 0.9323], ["Zn", 0.0794, 0.0422, 0.3684], ["O", 0.5796, 0.521, 0.1557], ["Al", 0.3158, 0.7665, 0.5845], ["Al", 0.6378, 0.3917, 0.1976], ["O", 0.4554, 0.0802, 0.2101], ["O", 0.608, 0.3851, 0.3414], ["O", 0.94, 0.4887, 0.8422], ["O", 0.1798, 0.4651, 0.9112], ["O", 0.3008, 0.8708, 0.2295], ["Al", 0.8079, 0.7834, 0.9406], ["Zn", 0.3774, 0.7866, 0.991], ["O", 0.355, 0.8895, 0.5218], ["O", 0.8073, 0.1255, 0.0616], ["O", 0.6987, 0.097, 0.7035], ["Zn", 0.7352, 0.9454, 0.7282], ["Al", 0.6384, 0.5921, 0.8463], ["O", 0.7085, 0.9937, 0.2204], ["Zn", 0.1088, 0.3704, 0.0251], ["O", 0.8218, 0.1874, 0.3399], ["O", 0.5621, 0.2811, 0.1423], ["O", 0.7243, 0.2776, 0.5337], ["Zn", 0.4013, 0.6128, 0.8183], ["Al", 0.2357, 0.5634, 0.0139], ["O", 0.2665, 0.0022, 0.7208], ["O", 0.4237, 0.279, 0.4458], ["O", 0.458, 0.0926, 0.8109], ["Zn", 0.7269, 0.9907, 0.0381], ["Zn", 0.9623, 0.8996, 0.7751], ["O", 0.981, 0.9078, 0.6117], ["Al", 0.2577, 0.3805, 0.7805], ["Al", 0.0878, 0.1893, 0.1966], ["O", 0.7445, 0.8382, 0.0552], ["O", 0.5325, 0.4568, 0.5427], ["Zn", 0.5833, 0.7926, 0.4012], ["Al", 0.2461, 0.1766, 0.9784], ["O", 0.5648, 0.277, 0.7285], ["O", 0.0481, 0.7084, 0.2483], ["O", 0.11, 0.8917, 0.4081], ["Al", 0.4597, 0.0557, 0.9533], ["Al", 0.5758, 0.0247, 0.2691], ["Al", 0.913, 0.3866, 0.1537], ["O", 0.1659, 0.484, 0.1363], ["Al", 0.0641, 0.643, 0.3781], ["Zn", 0.3159, 0.0222, 0.2733], ["Al", 0.4261, 0.8011, 0.2339], ["O", 0.2099, 0.6662, 0.3802], ["Al", 0.0111, 0.0522, 0.6206], ["O", 0.2981, 0.6703, 0.9268], ["O", 0.0173, 0.3141, 0.2432], ["O", 0.583, 0.1105, 0.3855], ["Al", 0.2918, 0.2341, 0.3609], ["O", 0.7637, 0.795, 0.6402], ["O", 0.6807, 0.4707, 0.7901], ["Al", 0.5583, 0.1329, 0.7155], ["O", 0.4114, 0.9213, 0.9376], ["O", 0.4934, 0.0909, 0.5933], ["Al", 0.483, 0.4041, 0.4121], ["Al", 0.6261, 0.7735, 0.6655], ["O", 0.5502, 0.7668, 0.5444], ["Zn", 0.7249, 0.8337, 0.2073], ["Al", 0.0771, 0.5067, 0.8086], ["O", 0.697, 0.7267, 0.3143], ["O", 0.3389, 0.0966, 0.4209], ["O", 0.4621, 0.7272, 0.1138], ["Zn", 0.251, 0.0075, 0.5423], ["O", 0.3729, 0.4699, 0.7608], ["O", 0.358, 0.7634, 0.7271], ["O", 0.3507, 0.2872, 0.2346], ["O", 0.1146, 0.0862, 0.5261], ["Zn", 0.4924, 0.93, 0.5796], ["O", 0.7997, 0.5375, 0.59], ["O", 0.5244, 0.8911, 0.2915], ["O", 0.208, 0.0483, 0.9415], ["O", 0.1614, 0.2304, 0.0796], ["O", 0.3855, 0.1636, 0.0233], ["O", 0.0027, 0.0783, 0.233], ["Zn", 0.5, 0.602, 0.5989], ["Al", 0.3422, 0.6167, 0.3967], ["O", 0.1959, 0.1407, 0.2854], ["O", 0.988, 0.7035, 0.4871], ["Zn", 0.8505, 0.2461, 0.9626], ["Zn", 0.6971, 0.4308, 0.5473], ["Zn", 0.6842, 0.2378, 0.3832], ["O", 0.8051, 0.3018, 0.7385], ["O", 0.775, 0.3746, 0.177], ["O", 0.5764, 0.6557, 0.7294], ["Zn", 0.3066, 0.438, 0.209], ["Zn", 0.8395, 0.4657, 0.7257], ["O", 0.0414, 0.5136, 0.3269], ["O", 0.2555, 0.2598, 0.862], ["O", 0.0917, 0.6483, 0.8127], ["O", 0.5238, 0.5948, 0.931], ["O", 0.3602, 0.5184, 0.0791], ["O", 0.3002, 0.2899, 0.6569], ["Zn", 0.3146, 0.1562, 0.7465], ["O", 0.5908, 0.0601, 0.0031], ["Zn", 0.8486, 0.684, 0.5655], ["Zn", 0.2005, 0.7465, 0.7606], ["O", 0.9376, 0.7328, 0.9675], ["Al", 0.4839, 0.5866, 0.0665], ["Al", 0.4376, 0.2102, 0.1512], ["O", 0.1101, 0.8547, 0.856], ["O", 0.8981, 0.1331, 0.5892], ["Zn", 0.5955, 0.6252, 0.2644], ["O", 0.4479, 0.6936, 0.3295], ["O", 0.9591, 0.324, 0.0314], ["Al", 0.0616, 0.824, 0.5272], ["O", 0.1744, 0.7797, 0.6044], ["Al", 0.7836, 0.1996, 0.6416], ["O", 0.0102, 0.3381, 0.4915], ["Al", 0.4685, 0.144, 0.464], ["Zn", 0.6557, 0.1964, 0.0488], ["O", 0.2017, 0.3373, 0.4067], ["O", 0.0412, 0.0468, 0.7622], ["O", 0.8237, 0.8933, 0.8465], ["O", 0.7028, 0.2865, 0.9336], ["O", 0.7506, 0.6558, 0.9054], ["O", 0.127, 0.6608, 0.046], ["Zn", 0.4481, 0.3669, 0.6617]]}, "structure_after_r2scan": {"lattice_angstrom": [[12.127, 0.214, -0.099], [0.214, 12.117, -0.014], [-0.099, -0.014, 12.142]], "sites_fractional": [["Al", 0.0554, 0.5974, 0.1624], ["Zn", 0.8417, 0.1042, 0.2153], ["Al", 0.6679, 0.3349, 0.8156], ["O", 0.3576, 0.6368, 0.5391], ["Al", 0.0626, 0.3835, 0.3669], ["Zn", 0.8989, 0.2393, 0.4614], ["Al", 0.1629, 0.9918, 0.8277], ["Zn", 0.1698, 0.8098, 0.2864], ["O", 0.5728, 0.8918, 0.7039], ["O", 0.1333, 0.4254, 0.7057], ["Zn", 0.4129, 0.9105, 0.7738], ["Zn", 0.8847, 0.5742, 0.9624], ["Zn", 0.1532, 0.3318, 0.5711], ["O", 0.3768, 0.4865, 0.3515], ["O", 0.9223, 0.5436, 0.1223], ["Al", 0.0689, 0.7345, 0.931], ["Zn", 0.0771, 0.0477, 0.3711], ["O", 0.5922, 0.5236, 0.1566], ["Al", 0.3122, 0.7662, 0.5875], ["Al", 0.6312, 0.3923, 0.2088], ["O", 0.4578, 0.0746, 0.2145], ["O", 0.6057, 0.379, 0.3519], ["O", 0.9385, 0.4876, 0.8403], ["O", 0.1766, 0.4661, 0.9115], ["O", 0.3007, 0.8735, 0.23], ["Al", 0.8027, 0.7864, 0.9367], ["Zn", 0.3739, 0.7869, 0.9874], ["O", 0.3551, 0.8852, 0.5229], ["O", 0.8098, 0.1364, 0.0531], ["O", 0.6985, 0.0917, 0.7042], ["Zn", 0.736, 0.9381, 0.72], ["Al", 0.6338, 0.5926, 0.8458], ["O", 0.714, 0.9989, 0.2191], ["Zn", 0.1017, 0.3727, 0.022], ["O", 0.8166, 0.2005, 0.3376], ["O", 0.5665, 0.2751, 0.1558], ["O", 0.7265, 0.279, 0.5464], ["Zn", 0.3983, 0.6099, 0.8205], ["Al", 0.2342, 0.5645, 0.0144], ["O", 0.2668, 0.9998, 0.7219], ["O", 0.4221, 0.2769, 0.4458], ["O", 0.4575, 0.0906, 0.8106], ["Zn", 0.7367, 0.9974, 0.0339], ["Zn", 0.9624, 0.9071, 0.7778], ["O", 0.979, 0.9159, 0.6136], ["Al", 0.2548, 0.3783, 0.7823], ["Al", 0.0836, 0.1902, 0.1953], ["O", 0.7374, 0.8431, 0.0492], ["O", 0.5268, 0.4537, 0.5475], ["Zn", 0.5935, 0.7297, 0.3721], ["Al", 0.2454, 0.1747, 0.9805], ["O", 0.5637, 0.2735, 0.7349], ["O", 0.0438, 0.7165, 0.2468], ["O", 0.1056, 0.8946, 0.4097], ["Al", 0.4615, 0.0531, 0.9527], ["Al", 0.5806, 0.0157, 0.2733], ["Al", 0.9114, 0.396, 0.1586], ["O", 0.1594, 0.4856, 0.1347], ["Al", 0.0594, 0.6483, 0.3759], ["Zn", 0.314, 0.0235, 0.2718], ["Al", 0.429, 0.7999, 0.2338], ["O", 0.2038, 0.6674, 0.3805], ["Al", 0.0143, 0.058, 0.6241], ["O", 0.289, 0.6723, 0.9238], ["O", 0.0139, 0.318, 0.2427], ["O", 0.5845, 0.0985, 0.3941], ["Al", 0.2896, 0.2352, 0.3605], ["O", 0.7721, 0.7872, 0.6463], ["O", 0.6773, 0.4715, 0.7803], ["Al", 0.5567, 0.1285, 0.7162], ["O", 0.4231, 0.9165, 0.9335], ["O", 0.4901, 0.0849, 0.5949], ["Al", 0.4782, 0.403, 0.4158], ["Al", 0.6329, 0.7649, 0.6548], ["O", 0.5709, 0.7515, 0.5248], ["Zn", 0.7167, 0.8348, 0.2028], ["Al", 0.0743, 0.5099, 0.8061], ["O", 0.7231, 0.7027, 0.2865], ["O", 0.337, 0.0957, 0.4214], ["O", 0.457, 0.7285, 0.1111], ["Zn", 0.2532, 0.009, 0.5443], ["O", 0.3689, 0.4656, 0.7674], ["O", 0.3592, 0.7594, 0.7291], ["O", 0.3477, 0.2851, 0.2337], ["O", 0.1152, 0.0914, 0.5287], ["Zn", 0.5006, 0.9202, 0.5593], ["O", 0.8021, 0.5316, 0.5872], ["O", 0.5447, 0.8753, 0.2823], ["O", 0.2161, 0.0435, 0.9452], ["O", 0.1514, 0.2287, 0.0753], ["O", 0.3867, 0.1631, 0.0261], ["O", 0.9996, 0.0818, 0.2323], ["Zn", 0.5013, 0.6055, 0.5945], ["Al", 0.339, 0.6194, 0.3966], ["O", 0.1934, 0.1432, 0.2852], ["O", 0.9864, 0.7079, 0.4874], ["Zn", 0.8449, 0.2582, 0.9482], ["Zn", 0.6909, 0.4338, 0.5478], ["Zn", 0.6773, 0.2285, 0.3961], ["O", 0.8034, 0.2862, 0.7696], ["O", 0.7757, 0.4117, 0.2039], ["O", 0.5757, 0.6575, 0.7268], ["Zn", 0.3051, 0.4401, 0.2095], ["Zn", 0.8347, 0.4626, 0.7273], ["O", 0.0326, 0.5187, 0.3253], ["O", 0.2502, 0.2571, 0.8629], ["O", 0.0837, 0.6521, 0.8091], ["O", 0.5219, 0.5925, 0.9334], ["O", 0.3608, 0.5218, 0.0827], ["O", 0.299, 0.2883, 0.6579], ["Zn", 0.313, 0.1534, 0.7464], ["O", 0.5951, 0.0659, 0.9971], ["Zn", 0.8543, 0.6766, 0.5658], ["Zn", 0.2023, 0.7425, 0.7663], ["O", 0.9334, 0.7328, 0.9662], ["Al", 0.4882, 0.5877, 0.0747], ["Al", 0.4407, 0.2063, 0.1555], ["O", 0.1093, 0.8569, 0.8594], ["O", 0.8998, 0.1418, 0.5944], ["Zn", 0.7509, 0.5746, 0.2051], ["O", 0.4371, 0.6977, 0.3334], ["O", 0.9461, 0.3416, 0.0301], ["Al", 0.0585, 0.8283, 0.529], ["O", 0.1713, 0.7815, 0.6094], ["Al", 0.7833, 0.1973, 0.6559], ["O", 0.0054, 0.3433, 0.4916], ["Al", 0.4663, 0.14, 0.4662], ["Zn", 0.653, 0.2027, 0.0422], ["O", 0.198, 0.3395, 0.408], ["O", 0.0431, 0.0526, 0.7668], ["O", 0.8236, 0.8987, 0.847], ["O", 0.6901, 0.3224, 0.9542], ["O", 0.7465, 0.6569, 0.9037], ["O", 0.1234, 0.6636, 0.0465], ["Zn", 0.4449, 0.3672, 0.6634]]}, "run_times": ["r²SCAN and HSE06 on the channel's crystal in our DFT code (8 atoms): 8 s on 16 vCPUs (Intel Xeon).", "melt, quench and vibrations of the glass with PET-MAD, 6 runs (135 atoms): 1,698 to 4,208 s each on 4 vCPUs (AMD EPYC, Intel Xeon).", "r²SCAN relaxation of the glass in our DFT code, 6 runs (135 atoms): 118 to 865 s each on 16 vCPUs (AMD EPYC, Intel Xeon).", "levels of the glass in our DFT code, once with HSE06 and twice with dielectric-dependent PBE0, 6 runs (135 atoms): 339 to 530 s each on 16 vCPUs (AMD EPYC).", "melt and quench of the insulator on the channel with PET-MAD, 10 runs (306 atoms): 753 to 2,577 s each on 16 vCPUs (AMD EPYC, Intel Xeon).", "r²SCAN relaxation of the stack in our DFT code, 10 runs (402 atoms): 156 to 491 s each on 16 vCPUs (AMD EPYC, Intel Xeon)."]}